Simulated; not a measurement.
{"formula": "Hf2CuSb3", "space_group": "P-4m2", "property": "surface energy and work function", "of": {"face": "(1 0 0)", "termination": "half a plane of HfSb2, with HfCuSb at 1.95 Å beneath it as cut"}, "method": {"name": "r²SCAN on a slab", "program": "dft", "known_error": "In our r²SCAN tests, work functions were 0.2 eV too low on average and up to 0.7 (37 faces of 16 crystals), and five elements' mean surface energies within 21% of measurement; compounds' are untested."}, "notes": ["The surface stress is rough: in our test on one face of a metal, it went from 0.8 to 1.9 N/m with the mesh and the thickness.", "The cut leaves half of one plane on each side, and a face that ends in a whole plane can have very different values.", "The cut breaks 18.0 Hf–Sb (2.92 to 2.98 Å), 6.0 Cu–Sb (2.76 Å) and 3.0 Hf–Cu (2.98 Å) bonds per nm², for the two new faces together.", "The slab is bare and stoichiometric. A learned potential (PET-OMat) chose its cut and starting positions, from which r²SCAN relaxed it. A reconstruction may have been missed, and no other thickness was tried.", "The values leave out spin–orbit coupling."], "caution": "Some of these results are doubtful; see the notes after them.", "values": {"surface_energy_J_per_m2": 1.16, "work_function_eV": 4.42, "tensile_surface_stress_averaged_over_directions_N_per_m": -1.5, "outer_atoms_move_out_from_slab_middle_A": {"Hf": -1.15, "Sb": {"least": -0.52, "greatest": 0.01}}}, "structure": {"cell": {"a": 3.903, "c": 8.548}, "sites": [["Hf", "2g", 0, 0.5, 0.2631], ["Cu", "1a", 0, 0, 0], ["Sb", "1b", 0.5, 0.5, 0], ["Sb", "2g", 0, 0.5, 0.6237]], "relaxed_in": "r²SCAN", "starting_structure": "a measured one from the Crystallography Open Database", "slab": {"atoms": 48, "thickness_A": 15.6, "surface_cell": {"a": 7.81, "b": 9.4, "gamma": 65.5}}}, "ground_state": {"method": "r²SCAN", "program": "dft", "energy_above_hull_meV_per_atom": 53, "magnetic_order": "none"}, "notes_on_the_results": {"notes": ["Relaxing forms new Cu–Sb bonds of 2.56 Å in place of severed ones.", "It moves Sb atoms by up to 2.4 Å, so the values are of a face that has rearranged, and may no longer end as it was cut."]}, "run_times": {"this_property": ["The learned potential PET-OMat, first guess at the structure, which DFT may not use (6 atoms): 14 s on 4 vCPUs (AMD EPYC).", "The learned potential PET-OMat, screening and relaxations of candidate slabs, 3 runs (at most 112 atoms): from 27 s (1 face) to 4.0 min (12 faces) on 16 vCPUs (AMD EPYC), summing to 5.8 min.", "r²SCAN relaxation in a fixed cell, 4 runs (cell with vacuum): from 16 s (12 atoms, 100 k-points, 4 steps) to 8.8 min (48 atoms, 20 k-points, 13 steps) on 16 vCPUs (AMD EPYC), summing to 15 min.", "r²SCAN single point, 4 runs: from 29 s (12 atoms, 714 k-points) to 4.1 min (48 atoms, 42 k-points, cell with vacuum) on 16 vCPUs (AMD EPYC), summing to 10 min.", "r²SCAN single point, 3 runs: from 52 s (6 atoms, 1,568 k-points) to 2.2 min (6 atoms, 1,680 k-points) on 4 vCPUs (AMD EPYC), summing to 4.0 min.", "Together these used 8.6 vCPU-hours.", "These runs were for 4 cuts of its faces together."]}}